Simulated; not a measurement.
{"formula": "MoO3", "space_group": "Pnma", "property": "point defect", "of": {"defect": "Cl on O's site", "site": ["O", "4c", 0.2256, 0.25, 0.0345]}, "method": {"name": "r²SCAN+rVV10 supercell at one k-point, searched from several starting structures in PBEsol, corrected for its size, and set against HSE06's band edges, with the energies of the states that are stable or nearly so from a larger supercell of 256 atoms", "program": "VASP 6.6.1, with our DFT code for the band edges and the permittivity, and pydefect 0.10.1 for the correction", "known_error": "Twenty donors' levels were 0.15 eV from measured ones on average, but the seven deeper than 0.1 eV were 0.4 off and the worst 1.4; formation energies were 0.5 eV off for Schottky and Frenkel pairs, nearly all in halides, and a like calculation of neutral oxygen vacancies was 0.8 eV off; those tests had no larger supercell."}, "notes": ["Only the nearest neighbours are listed, so longer bonds may be left out. An element's sites are numbered in the order in which the structure lists them. In such a compound of Mo, HSE06's gap may be too wide as well as too narrow, and the levels' depths err with it. The edges' error also passes into the formation energies of charged states, and of those with a shallow or localised carrier.", "The remaining notes are on the crystal's structure and ground state.", "A real form can lie above another if it is made at high pressure or temperature. DFT can also misrank two forms, as r²SCAN puts rutile above anatase, and hcp Co above bcc.", "The gap in r²SCAN+rVV10 is typically 20 to 30% too narrow, by our tests."], "caution": "Some of these results are doubtful; see the notes after them.", "structure": {"cell": {"a": 13.767, "b": 3.677, "c": 3.906}, "sites": [["Mo", "4c", 0.105, 0.25, 0.0779], ["O", "4c", 0.0889, 0.25, 0.5206], ["O", "4c", 0.2256, 0.25, 0.0345], ["O", "4c", 0.4338, 0.25, 0.4999]], "relaxed_in": "r²SCAN+rVV10", "starting_structure": "a measured one from the Crystallography Open Database"}, "values": {"host_band_gap_eV": 3.27, "stable_charges": [1, 0], "further_charges_may_be_stable": true, "transition_levels": [{"charges": "+1/0", "above_valence_band_eV": 2.13, "below_conduction_band_eV": 1.15, "kind": "electron localised at the defect"}], "formation_energy_with_fermi_level_at_valence_band_top_eV": {"+1": -0.3, "0": 1.83}, "formation_energy_with_fermi_level_in_mid_gap_eV": 1.34, "growth_for_these_energies": {"chemical_potentials_from_elements_at_0_K_eV": {"Cl": -1.2, "O": -0.81}, "in_equilibrium_with": ["Cl₂ gas at 1000 K and 1 bar", "solid Mo₉O₂₆ from the Materials Project"]}, "unpaired_electrons": {"+1": 0, "0": 1}, "capture_of_a_carrier": {"charge_before": 0, "captures": "hole", "zero_phonon_line_eV": 2.13, "relaxation_energy_eV": 0.59, "mean_phonon_energy_meV": 82, "huang_rhys_factor": 7.2, "classical_barrier_to_nonradiative_capture_eV": 1.0, "emission_peak_if_radiative_eV": 1.54, "emission_width_at_300_K_eV": 0.54}}, "ground_state": {"method": "r²SCAN+rVV10", "program": "our DFT code", "energy_above_hull_meV_per_atom": 24, "magnetic_order": "none"}, "notes_on_the_results": {"notes": ["Charges from +1 to −1 were calculated, in a supercell of 128 atoms whose images lie 10.7 Å apart. There, at one mean-value k-point, away from Γ, VASP relaxed 23 defect structures with PBEsol, and then, with r²SCAN+rVV10, the best at each charge that the defect held. A relaxation stops, often at its first step in the second functional, once it is predicted to gain under 4 meV more in the first or 8 meV in the second, and that gain is counted. One that runs out of steps may have up to 50 meV left. The size correction (after Kumagai and Oba) uses a static permittivity of 7 to 29 by axis. Each of three sites of O had its own search through the charges. The numbers here are for the site O2, on which the defect costs least in r²SCAN+rVV10, to within 0.05 eV, at a charge of 0.", "Aligned by the mean electrostatic potential, HSE06's valence-band top lies 0.65 eV below r²SCAN+rVV10's, and its conduction-band bottom 0.31 eV above r²SCAN+rVV10's, whose gap is 2.32 eV with the supercell's settings. Unless it is said below, a deep level stays put while those edges move, so its depth changes by that edge's shift.", "With r²SCAN+rVV10, VASP also relaxed the states that are stable or nearly so in a larger supercell, of 256 atoms whose images lie 15.6 Å apart, and corrected them likewise. That changed their energies by +0.01 eV at +1 and −0.04 eV at 0 with the electron trapped. The results include those changes, while the structures, the relaxation that follows a capture and any other state's energy are the first cell's. Counting from the valence-band top, the first cell alone gave (+1/0) at 2.17 eV.", "At the level (+1/0) the electron is localised on a single Mo (one with 1 Cl and 5 O neighbours). Its energy is taken from the orbital that it fills, in the distorted cell with that orbital empty, since r²SCAN would spread it out, and moves with the conduction-band bottom from r²SCAN to HSE06. It isn't known whether the defect can turn negative, since no starting structure put a second electron into the first one's distortion.", "At a charge of +1, it has 1 Mo at 2.19 Å, where O had 1 Mo at 1.67 Å. At a charge of 0 the defect has the localised electron. 65% of its orbital is on one Mo, with 11% on one Cl nearby. The Mo's 5 bonds to O, of 1.70 to 2.17 Å, change by between −0.02 and +0.09 Å, and its bond to Cl, of 2.19 Å, lengthens by 0.03 Å.", "By these energies the crystal can't form from O₂ at 1000 K and 1 bar (−1.10 eV for O), so the growth that needs the least of that gas is taken, whether or not it is the best.", "At a charge of 0 the defect can capture a hole from the valence-band top, which frees 2.13 eV. The atoms then move, by 1.4 amu^½ Å in mass-weighted distance, and give 0.59 eV to phonons, so the emission peaks at 1.54 eV. Of that relaxation, 0.22 eV is the correction for the cell's size, mostly for the ions' polarisation beyond it. The motion and its forces are only those within the cell. By the forces that set off that motion, the phonons' mean energy is 82 meV, and so the Huang–Rhys factor is 7.2. That makes the band 0.52 eV wide at half its height in the cold, and 0.54 eV at 300 K. The two states' parabolas cross 1.0 eV up, which is the classical barrier to capture without light. Any error in HSE06's gap passes into these energies. Stiff modes rule the phonons' mean energy, so the Huang–Rhys factor is a lower bound. In our tests in GaN, this method's emission peaks were 0.15 to 0.9 eV too low.", "At a charge of −1 the extra electrons spread widely from each of the search's usual starting structures that settled in PBEsol, whose conduction band lies too low. So three distorted starting structures were relaxed again at a k-point where that band lies 0.24 eV higher. None gave a settled structure with those electrons localised in the gap. A DX centre isn't ruled out.", "The levels on the other sites are only for information, and are from r²SCAN+rVV10's energies in the first supercell, counted from HSE06's valence-band top. On O1 it costs 0.48 eV more in mid-gap, and has (+1/0) at 1.87 eV. On O3 it costs 1.39 eV more in mid-gap, and has (+1/0) at 2.64 eV.", "By this method an electron also traps itself in the perfect crystal, by perhaps 0.24 eV, so no more than the rest of its depth binds it to the defect.", "With the Fermi level less than 0.30 eV above the valence-band top its energy is below zero, so it would form until it had pushed the Fermi level back.", "The remaining notes are on the crystal's structure and ground state.", "The crystal lies 24 meV per atom above another structure of this formula, in space group P2_1/c."]}, "run_times": {"this_property": ["Our DFT code, r²SCAN single point, 2 runs (16 atoms): 12 s (50 k-points) and 14 s (196 k-points) on 4 vCPUs (Intel Xeon).", "Our DFT code, r²SCAN single point with band energies, 3 runs (16 atoms): from 7 s (50 k-points, bands at 8 k-points) to 12 s (120 k-points, bands at 4 k-points) on 4 vCPUs, summing to 29 s.", "Our DFT code, HSE06 single point with band energies (16 atoms, 50 k-points, bands at 5 k-points): 41 s on 16 vCPUs (AMD EPYC).", "Our DFT code, r²SCAN DFPT Γ-point phonons, permittivity and Born charges with their ground state (16 atoms, 50 k-points, further k-points of its own for the field's response): 2.6 min on 4 vCPUs (Intel Xeon Platinum 8488C).", "pydefect, finite-size charge corrections, 40 runs: 2 to 9 s each on 4 vCPUs, summing to 2.6 min.", "Its runs, timed or not, include those on the perfect crystal, and any on an element, but not those behind its hull of competing phases."]}}